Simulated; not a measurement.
{"formula": "Y5Pd2Zn", "space_group": "I4/mcm", "property": "a calculation that gave no result", "of": {"calculation": "magnetocrystalline anisotropy", "settings": {"functional": "r2SCAN", "self-consistent": false}}, "method": {"name": "magnetocrystalline anisotropy, for the crystal as relaxed in r²SCAN", "program": "dft"}, "caution": "The crystal's structure or ground state is in some doubt; see the notes after the results.", "structure": {"cell": {"a": 7.783, "c": 13.276}, "sites": [["Y", "4c", 0, 0, 0], ["Y", "16l", 0.1611, 0.6611, 0.1433], ["Pd", "8h", 0.3667, 0.8667, 0], ["Zn", "4a", 0, 0, 0.25]], "relaxed_in": "r²SCAN", "starting_structure": "a calculated one from the Alexandria database"}, "ground_state": {"method": "r²SCAN", "program": "dft", "energy_above_hull_meV_per_atom": 32, "magnetic_order": "ferromagnetic", "kind_of_order_is_decided_in_this_method": false}, "notes_on_the_results": {"notes": ["The anisotropy is not settled, since the spins' response to spin–orbit coupling could not be solved.", "The remaining notes are on the crystal's structure and ground state.", "The magnetic order is undecided, since the lowest states are too close to rank with confidence. DFT often gives a metal weak moments that the real one lacks, so this one's may not be real."]}, "run_times": {"this_calculation": ["r²SCAN single point with force-theorem magnetic anisotropy, stopped by an error (16 atoms, 5×5×5 k-mesh, spin-polarised): 74 s on 16 vCPUs (AMD EPYC)."]}}